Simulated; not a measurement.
{"film": "amorphous SiO₂ with one OH group to six Si", "guest": "Rb", "method": "Plane-wave PAW DFT in our DFT code, at Γ, in fixed periodic cells with one added atom of the guest. Many starts were proposed by a learned potential, and r²SCAN found every structure here, with a cutoff of 330 eV, coarse grids and a held total spin. Energies are single points at those structures, with a free spin and the program's search for lower electronic states, in r²SCAN, r²SCAN+rVV10 and PBEsol at 570 eV, and in HSE06 and DD-PBE0 at 510 eV. (The cutoffs are smooth, and the program's warnings quote their upper ends, 10% higher.) Another method may prefer another site, spin or path than r²SCAN's. DD-PBE0 is PBE0 with 1/ε∞ of exact exchange, here 0.47. A full shell with a wide gap was tested for a magnetic state only in r²SCAN. There is no spin–orbit coupling, and no thermal or zero-point term. A cell's highest filled and lowest empty Kohn–Sham levels are given where they lie at the guest, shifted for its images, which can put them outside the gap.", "cells": "The film is modelled by 5 periodic cells, with no surface, which were chosen from 12 for a low energy and a wide gap. Each was built from chosen groups, with no dangling bond, by Wooten, Winer and Weaire's bond switching on our own rough springs, at a chosen 2.15 g/cm³, so its chemistry is assumed, and a deposited film has more defects. The learned potential PET-MAD-S 1.6 then relaxed each, with or without a brief anneal, and kept whichever of 60 or more local disturbances lowered it, and r²SCAN+rVV10 relaxed it to zero stress. This record uses 3 of them.", "check_against_measurements": "We found no measured energy of solution or charge level to check these against. Ten ions' bonds in silica, two silicate glasses and As₂Se₃ were a mean of 3.7% from those in X-ray absorption, and mostly too long, which missed our mark of 3%. The measured ions have compensating charges nearby, which these lack, and six are in a glass of another composition.", "known_errors": "Cells scatter by a median 0.14 eV, and in 10 trials another seed's first search moved the stablest energy by a mean of 0.15 eV (each about 6% of a typical one), and at worst by 0.65 eV. In cells four times as large, 9 energies at charge +1 moved by a mean of 0.02 eV (about 1%), 16 at +2 by 0.10 eV (2%), and 10 at higher charges by 0.25 eV (5%), and at worst by 0.53 eV. About a tenth of charged sites have a potential that is centred away from the guest, and can be further off. VASP's r²SCAN, at the same structures, differed from 21 energies of solution by a mean of 0.04 eV (1.5%). A search twice as hard found a site over 0.1 eV lower for 16 of 81 charges, and ended that much higher for 3. Real films have rarer and deeper sites, and other defects, than a few small cells do, and their density may differ.", "film_alone": {"atoms_in_a_cell": {"Si": 36, "O": 75, "H": 6}, "density_g_per_cm3": 2.2, "r²SCAN_permittivity_at_Γ_as_a_median_of_three_cells": {"static": 3.94, "optical": 2.13}, "gap_at_Γ_eV": {"r²SCAN": 6.36, "r²SCAN+rVV10": 6.23, "PBEsol": 5.64, "HSE06": 7.5, "DD-PBE0": 10.59}}, "definitions": "An energy of solution is that of moving one atom from its own crystal (bcc Rb, relaxed in each semilocal method on a dense mesh), or from the vacuum, to the lowest site found in a cell. Any electrons go to or from the middle of that method's gap. A real contact sets another Fermi level, and each eV higher adds the charge × 1 eV, so a negative energy needn't mean that the metal dissolves. A charge is the whole cell's, and needn't be the guest's oxidation state. Its images are corrected by Kumagai and Oba's scheme. Charges from 0 to +1 were tried. A learned potential relaxed over 100 starts in a cell, in its voids and its bonds, and at each charge r²SCAN relaxed the lowest few and some others. The guest replaces no atom, so a slow reaction with the film could end lower. A charge has values only if r²SCAN leaves no loose electron, hole or spin in the film in at least half of the cells, though the film's own bonds may take up or give a pair of electrons. A level under 0 or over the gap lies in a band. Two of the film's atoms count as bonded up to 0.33 Å over their covalent radii's sum, unless both are Si, Ge, B or P and they share two or more N, O or C neighbours. A bond is listed as broken or made only if their distance also changes by over 0.5 Å, and a metal's contacts with metals, Si or Ge aren't listed.", "stablest_charge_at_mid-gap": {"r²SCAN": "+1", "r²SCAN+rVV10": "+1", "PBEsol": "+1", "HSE06": "+1", "DD-PBE0": "+1"}, "its_mean_energy_of_solution_eV": {"from_its_crystal": {"r²SCAN": -2.77, "r²SCAN+rVV10": -3.01, "PBEsol": -2.52}, "from_the_free_atom": {"r²SCAN": -3.52, "r²SCAN+rVV10": -3.84, "PBEsol": -3.36, "HSE06": -3.57, "DD-PBE0": -4.04}}, "references'_moments_μB": {"the_free_atom": 1.0}, "methods_agree_on": {"the_sign_from_its_crystal": true, "the_sign_from_the_free_atom": true}, "by_charge": {"+1": {"mean_from_its_crystal_eV": {"r²SCAN": -2.77, "r²SCAN+rVV10": -3.01, "PBEsol": -2.52}, "mean_from_the_free_atom_eV": {"r²SCAN": -3.52, "r²SCAN+rVV10": -3.84, "PBEsol": -3.36, "HSE06": -3.57, "DD-PBE0": -4.04}, "r²SCAN_lowest_sites": {"cell 1": {"from_its_crystal_eV": -2.7, "charge_correction_in_that_eV": 0.46, "film's_bonds_changed": "none", "neighbours_Å": "O 2.96, O 2.96, O 3.09, O 3.15, O 3.17, O 3.20, O 3.26, O 3.30, O 3.38", "guest's_Bader_charge_e": 0.92, "cell's_moment_μB": 0, "atoms_within_3.6_Å_of_the_guest_xyz": "O -1.25 -1.84 -1.96; O -0.43 2.80 -0.87; O -1.07 -1.38 2.55; O 0.13 1.22 -2.90; O -2.96 -0.34 1.09; O 3.07 -0.68 0.58; H -1.92 -1.24 -2.31; O 1.48 -1.36 2.57; O 1.95 -2.54 -0.77; O -3.07 0.50 -1.34"}, "cell 2": {"from_its_crystal_eV": -2.81, "charge_correction_in_that_eV": 0.46, "film's_bonds_changed": "none", "neighbours_Å": "O 2.74, O 2.85, O 2.98, O 3.00, O 3.01, O 3.33", "guest's_Bader_charge_e": 0.92, "cell's_moment_μB": 0, "atoms_within_3.6_Å_of_the_guest_xyz": "O 0.39 -0.93 -2.54; O -0.63 -1.63 2.25; O -1.92 1.94 1.19; H -0.46 -0.63 -2.89; O -2.28 1.49 -1.25; O 2.54 1.47 0.66; O -0.25 -3.32 0.21; O -2.64 -1.93 -1.29"}, "cell 3": {"from_its_crystal_eV": -2.8, "charge_correction_in_that_eV": 0.46, "film's_bonds_changed": "none", "neighbours_Å": "O 2.79, O 2.90, O 2.96, O 3.19, O 3.23, O 3.26, O 3.34", "guest's_Bader_charge_e": 0.92, "cell's_moment_μB": 0, "atoms_within_3.6_Å_of_the_guest_xyz": "O -1.45 -2.37 0.27; O 1.99 -0.87 1.93; O 0.18 2.95 -0.16; H -0.88 -2.99 -0.20; O -3.02 0.95 -0.37; O 2.96 1.12 0.65; O -1.12 -1.43 2.71; O -1.75 2.46 1.43; O 2.60 -2.04 -1.22; O 2.20 2.26 -1.61"}}}}, "charges_with_no_value": {"0": "In r²SCAN an electron lies in the film, away from the guest, in most or all of the cells."}, "run_times": ["the guest's starting places, by geometry alone, 3 runs: 13 to 19 s each on 4 vCPUs (AMD EPYC 9755).", "relaxations with a learned potential, and not DFT, 12 runs (118 atoms): 3 to 21 s each on one shared H100.", "relaxations at each charge, in r²SCAN at the searches' cutoff, in our DFT code, 3 runs (118 atoms): 33 to 42 s each on one H100.", "single points in r²SCAN, then r²SCAN+rVV10, then PBEsol, with the search for lower states, in our DFT code, 6 runs (117 to 118 atoms): 43 to 181 s each on 8 vCPUs (AMD EPYC, AMD EPYC 9755, Intel Xeon).", "single points in HSE06, then DD-PBE0, with the search for lower states, in our DFT code, 3 runs (117 atoms): 13 to 15 s each on one H200.", "single points in HSE06, then DD-PBE0, with the search for lower states, in our DFT code, 3 runs (118 atoms): 15 to 29 s each on one H100.", "relaxations of the film with the guest taken out, in r²SCAN at the searches' cutoff, in our DFT code, 3 runs (117 atoms): 69 to 104 s each on 4 vCPUs (AMD EPYC 9755).", "single points in r²SCAN, with the search for lower states, in our DFT code (117 atoms): 54 s on 8 vCPUs (AMD EPYC 9755).", "the free atom in r²SCAN, in our DFT code (1 atoms): 24 s on 8 vCPUs (AMD EPYC).", "the free atom in r²SCAN+rVV10, in our DFT code (1 atoms): 31 s on 8 vCPUs (AMD EPYC).", "the free atom in PBEsol, in our DFT code (1 atoms): 10 s on 8 vCPUs (AMD EPYC).", "the free atom in HSE06, in our DFT code (1 atoms): 27 s on 8 vCPUs (AMD EPYC).", "the free atom in DD-PBE0, in our DFT code (1 atoms): 44 s on 8 vCPUs (AMD EPYC).", "the guest's own crystal, relaxed in r²SCAN, in our DFT code (1 atoms): 12 s on 8 vCPUs (AMD EPYC).", "the guest's own crystal, relaxed in r²SCAN+rVV10, in our DFT code (1 atoms): 15 s on 8 vCPUs (AMD EPYC).", "the guest's own crystal, relaxed in PBEsol, in our DFT code (1 atoms): 9 s on 8 vCPUs (AMD EPYC)."]}